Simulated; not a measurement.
{"formula": "Bi2GaSe4Cl", "space_group": "C2/m", "property": "orbital make-up of the electronic states", "method": {"name": "r²SCAN+rVV10, with Löwdin's projections of the states", "program": "our DFT code", "known_error": "In our tests on 61 crystals, our DFT code and VASP agreed within 0.05 eV on a centre and 1 point on a share nine times in ten, but another choice of orbitals often changes a share by 10 to 60% of itself, and typically moves a centre by 0.1 eV, or by 0.3 for an early metal's d and 0.7 for a metal's p."}, "notes": ["Our DFT code projects the states on free atoms' orbitals, made orthogonal by Löwdin's method, and our own script averages over energy, so counts and shares are approximate.", "A shell's centre is the mean energy of the middle 80% of its filled states, over all its element's atoms, and its marks are the means around their 10% and 90% points. Its count includes its share of the bonds, so a formally empty shell has one too.", "Energies are from the valence-band top, and states are counted down to −17 eV. A shell may have gaps between its marks, so its centre is a mean and needn't be a level. Weight in a distant band can pull a mark far out, and the centre too.", "The shares of the highest filled and the lowest empty state are means over any states that are degenerate with them. Those within 0.3 eV can differ, since a flatter band nearby can outweigh that state.", "The rest of the states lies in shells that aren't named, such as most elements' outer s, or in no orbital, as between the atoms.", "These states are calculated without spin–orbit coupling, which would split Bi 6p and Se 4p.", "The remaining notes are on the crystal's structure and ground state.", "Without spin–orbit coupling, the gap in r²SCAN+rVV10 of a compound of Pb, Bi or Po can be far wider than the real one, as it is in PbTe and Bi₂Te₃.", "With spin–orbit coupling a gap in r²SCAN+rVV10 is usually too narrow, so it needn't be nearer the real one than the gap without."], "values": {"filled_shells": {"Bi 6s": {"electrons_per_atom": 1.9, "centre_eV": -10.0, "lower_mark_eV": -13.4, "upper_mark_eV": -4.1}, "Bi 6p": {"electrons_per_atom": 2.2, "centre_eV": null, "lower_mark_eV": null, "upper_mark_eV": -1.2}, "Ga 4s": {"electrons_per_atom": 1.1, "centre_eV": -6.64, "lower_mark_eV": -13.0, "upper_mark_eV": -4.2}, "Ga 4p": {"electrons_per_atom": 1.8, "centre_eV": null, "lower_mark_eV": null, "upper_mark_eV": -1.4}, "Se 4p": {"electrons_per_atom": 4.4, "centre_eV": -2.14, "lower_mark_eV": -5.3, "upper_mark_eV": -0.5}, "Cl 3p": {"electrons_per_atom": 5.6, "centre_eV": -2.3, "lower_mark_eV": -4.0, "upper_mark_eV": -1.0}}, "shares_within_0.3_eV_of_the_valence_band_top_percent": {"Se 4p": 88, "Cl 3p": 3, "Bi 6p": 3, "Bi 6s": 3, "Ga 4p": 1, "the rest": 2}, "shares_within_0.3_eV_of_the_conduction_band_bottom_percent": {"Se 4p": 35, "Ga 4s": 27, "Bi 6p": 21, "Ga 4p": 2, "Bi 6s": 1, "Cl 3p": 1, "the rest": 11}, "shares_of_the_highest_filled_state_percent": {"Se 4p": 72, "Bi 6p": 12, "Cl 3p": 8, "Bi 6s": 6, "Ga 4p": 2, "the rest": 1}, "shares_of_the_lowest_empty_state_percent": {"Se 4p": 31, "Ga 4s": 26, "Bi 6p": 26, "Ga 4p": 2, "Bi 6s": 1, "Cl 3p": 1, "the rest": 14}}, "structure": {"cell": {"a": 12.611, "b": 3.962, "c": 9.126, "beta": 118.12}, "sites": [["Bi", "4i", 0.1993, 0, 0.7368], ["Ga", "2a", 0, 0, 0], ["Se", "4i", 0.1588, 0, 0.3019], ["Se", "4i", 0.3851, 0, 0.0618], ["Cl", "2d", 0, 0.5, 0.5]], "relaxed_in": "r²SCAN+rVV10", "starting_structure": "a calculated one from the Open Quantum Materials Database"}, "ground_state": {"method": "r²SCAN+rVV10", "program": "our DFT code", "energy_above_hull_meV_per_atom": 49, "magnetic_order": "none"}, "notes_on_the_results": {"notes": ["Part of Bi 6p lies far down, among the s bands, which pull its lower mark down to −10.7 eV, and can pull its centre too, which comes out at −3.59 eV, so neither is given as a value.", "Part of Ga 4p lies far down, among the s bands, which pull its lower mark down to −13.3 eV, and can pull its centre too, which comes out at −5.99 eV, so neither is given as a value."]}, "run_times": {"this_property": ["Our DFT code, r²SCAN+rVV10 single point with density of states (8 atoms, 7×7×7 k-mesh, 15×15×15 k-mesh for the density of states): 89 s on 16 vCPUs (Intel Xeon)."]}}